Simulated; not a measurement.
{"formula": "Zr3CoRu2", "space_group": "P4/mmm", "property": "magnetic ground state among collinear orders", "method": {"name": "r²SCAN", "program": "dft", "known_error": "On metals of V to Ni other than oxides and halides in our tests, it told rightly whether a magnet has a net moment or is an antiferromagnet in 82 of 96, made strong magnets' net moments 14% too large on average, and gave moments to 13 of 22 that have no magnetic order. Its competing phases and elements may have used any of our builds. Put on one zero, their energies agreed within 0.13 meV per atom in nine of ten, but about one magnetic run in fifty ended in another state."}, "notes": ["The moments are spins alone, and a site's is that within a sphere whose radius is about 0.4 of its atom's shortest bond.", "A label such as Zr2 counts that element's sites, in the structure's order.", "The polarisation is averaged over about 0.1 eV.", "Moments that are too large can reverse the polarisation's sign, as they do in iron.", "r²SCAN puts the magnetic metals Cr, Fe and Co too low in energy beside many of their compounds, so one that has been made can seem unstable, most of all where that element is among its competing phases.", "In our tests r²SCAN made most magnetic metals' net moments too large, a few by over half. A weak moment can be several times too large, and even a large one may not be real."], "caution": "Some of these results are doubtful; see the notes after them.", "structure": {"cell": {"a": 3.239, "c": 9.767}, "sites": [["Zr", "1a", 0, 0, 0], ["Zr", "2g", 0, 0, 0.3362], ["Co", "1d", 0.5, 0.5, 0.5], ["Ru", "2h", 0.5, 0.5, 0.1673]], "relaxed_in": "r²SCAN", "starting_structure": "a calculated one from the Alexandria database"}, "values": {"magnetic_order": "ferromagnetic", "kind_of_order_is_decided_in_this_method": true, "net_moment_μB_per_formula_unit": 1.19, "magnetisation_T": 0.14, "site_moments_μB": {"Zr2": -0.08, "Co": 1.57, "Ru": 0.05}, "spin_polarisation_at_fermi_level_percent": 44, "list_of_orders": [{"order": "parallel spins", "energy_meV_per_magnetic_atom": 0}, {"order": "spins opposed in none of the Co–Co pairs at 3.24 Å, none at 4.58 Å and half at 9.78 Å", "energy_meV_per_magnetic_atom": 11.3}, {"order": "spins opposed in none of the Co–Co pairs at 3.24 Å, none at 4.58 Å and all at 9.78 Å", "energy_meV_per_magnetic_atom": 23}, {"order": "spins opposed in half of the Co–Co pairs at 3.24 Å, half at 4.58 Å and none at 9.78 Å", "energy_meV_per_magnetic_atom": 43}, {"order": "spins opposed in all of the Co–Co pairs at 3.24 Å, none at 4.58 Å and none at 9.78 Å", "energy_meV_per_magnetic_atom": 116}]}, "ground_state": {"method": "r²SCAN", "program": "dft", "energy_above_hull_meV_per_atom": 9}, "notes_on_the_results": {"notes": ["By their coarse meshes of k-points, the list's energies can be several meV off.", "This is the lowest state found from nine collinear starts. The list's distances and energies, per Co, are from rougher runs with fewer k-points, on the structure relaxed from parallel spins. With the full k-points, and relaxed only where that promised a gain, the best other state of short period (spins opposed in none of the pairs at 3.24 Å, none at 4.58 Å and all at 9.78 Å) lies 23 meV per Co higher. An order that turns over less often, as with two layers up and two down, or unevenly, as with one spin in four, lies closer to parallel spins, at +11.0 meV per Co with the full k-points, but isn't counted as the best other state. The list leaves out further states, from +64 up."]}}